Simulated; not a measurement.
{"formula": "FeGeF4", "space_group": "Pmn2_1", "property": "Bader charges", "method": {"name": "r²SCAN+U (U = 2.5 eV on Fe), with Bader's analysis of the density", "program": "our DFT code", "known_error": "In our tests on over 100 crystals, our DFT code's and VASP's mean charges of an element differed by 0.01 e in the median, and by about 0.3 e at most, in perchlorates, where our DFT code's match a calculation with all the electrons."}, "notes": ["A Bader charge is not an oxidation state: in a salt it's usually smaller, and in an alloy it also counts how the atoms share the space.", "Our own script averages the atoms' charges, and gives any maximum of the density on a bond between two like atoms of a non-metal or metalloid to those atoms.", "The remaining notes are on the crystal's structure and ground state.", "In our tests on five chlorides and bromides, the gap in r²SCAN with a U was up to 1.5 eV too narrow. We have tested no fluoride, whose gap may be several eV too narrow.", "r²SCAN+U can choose the wrong magnetic order, or give one to a crystal that really has none."], "caution": "The crystal's structure or ground state is in some doubt; see the notes after the results.", "structure": {"cell": {"a": 5.884, "b": 5.479, "c": 5.377}, "sites": [["Fe", "2a", 0, 0.0397, 0], ["Ge", "2a", 0, 0.5914, 0.425], ["F", "2a", 0, 0.3805, 0.0839], ["F", "2a", 0, 0.8063, 0.7304], ["F", "4b", 0.2058, 0.8223, 0.2617]], "relaxed_in": "r²SCAN+U (U = 2.5 eV on Fe)", "starting_structure": "a calculated one from the Alexandria database"}, "values": {"mean_charges_e": {"Fe": 1.6, "Ge": 1.55, "F": -0.79}, "mean_basin_volumes_Å3": {"Fe": 10.9, "Ge": 17.9, "F": 14.5}}, "ground_state": {"method": "r²SCAN+U", "program": "our DFT code", "energy_above_hull_meV_per_atom": 142, "magnetic_order": "antiferromagnetic"}, "notes_on_the_results": {"notes": ["The remaining notes are on the crystal's structure and ground state.", "Another structure of this formula, one from Alexandria in space group C2/c, lies 18 meV per atom below the crystal."]}, "run_times": {"this_property": ["Our DFT code, r²SCAN+U single point with Bader charges (12 atoms, 240 k-points, spin-polarised): 36 s on 16 vCPUs (AMD EPYC)."]}}